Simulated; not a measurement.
{"formula": "P", "space_group": "Cmce", "property": "point defect", "of": {"defect": "As on P's site"}, "method": {"name": "HSE06 supercell at one k-point, with the atoms relaxed from where r²SCAN+rVV10 left them after a search in PBEsol, and corrected for its size, with r²SCAN+rVV10's changes of energy in a larger supercell of 96 atoms", "program": "VASP 6.6.1, with our DFT code for the band gap and the permittivities, our DFT code for the step to the valence-band top and the gap's change on relaxing, and pydefect 0.10.1 for the correction", "known_error": "This sort of defect wasn't checked systematically, but donors' levels deeper than 0.1 eV were 0.3 eV from measured ones on average, and anion vacancies' 0.5 eV; those tests had no larger supercell, no relaxation in the hybrid and no host whose gap r²SCAN closes. Any check of this hybrid's levels against measurement, here or in the notes, used r²SCAN's step from the supercell's highest filled level to the valence-band top. None was repeated with the hybrid's own step, which is used here. That step is calculated in our DFT code, and is taken to be the same in VASP."}, "notes": ["Only the nearest neighbours are listed, so longer bonds may be left out."], "caution": "The crystal's structure or ground state is in some doubt; see the notes after the results.", "values": {"host_band_gap_eV": 0.53, "stable_charges": [0], "transition_levels": []}, "structure": {"cell": {"a": 3.302, "b": 10.695, "c": 4.467}, "sites": [["P", "8f", 0, 0.0991, 0.0851]], "relaxed_in": "r²SCAN+rVV10", "starting_structure": "a measured one from the Crystallography Open Database"}, "ground_state": {"method": "r²SCAN+rVV10", "program": "our DFT code", "energy_above_hull_meV_per_atom": 0, "magnetic_order": "none"}, "notes_on_the_results": {"notes": ["Charges from +2 to −2 were calculated, in a supercell of 48 atoms whose images lie 9.9 Å apart. There, at one mean-value k-point, away from Γ, VASP relaxed twelve defect structures with PBEsol, and then, with r²SCAN+rVV10, the best at each charge that the defect held. A relaxation stops, often at its first step in the second functional, once it is predicted to gain under 4 meV more in the first or 8 meV in the second, and that gain is counted. One that runs out of steps may have up to 50 meV left. The size correction (after Kumagai and Oba) uses a static permittivity of 7.0 to 13.4 by axis, from our DFT code's perturbation theory with r²SCAN. That functional gives this crystal next to no gap, so the permittivity is a rough one, from a coarse k-mesh that avoids the points of high symmetry, and with the response to a field in HSE06.", "VASP then relaxed the perfect cell and one of the defect's structures in HSE06, on the same lattice but without dispersion forces. The perfect cell's atoms moved by up to 0.01 Å, which gained 0.04 eV, and the defect's structures were given the same moves beforehand. The valence-band top is the perfect cell's highest level, moved by HSE06's own step from its k-point to the true top. The gap of 0.53 eV is HSE06's by our DFT code on r²SCAN's structure, plus the 0.13 eV by which relaxing widened it in the crystal's own cell. The step from the perfect cell's highest filled level to the valence-band top is 0.75 eV, by two HSE06 runs in our DFT code: the relaxed perfect supercell at its one k-point, and the crystal's own cell on a k-mesh, with its atoms given that part of the supercell's moves which keeps the crystal's symmetry. Having only one k-point shifts that level, usually downwards through the exact exchange, and counting the step from it cancels that error.", "With r²SCAN+rVV10, VASP also relaxed the states that are stable or nearly so in a larger supercell, of 96 atoms whose images lie 13.3 Å apart, and corrected them likewise. That changed their energies by 0.00 eV at 0. HSE06 wasn't run in that cell, and its energies at those charges are given the same changes.", "The defect is neutral at every Fermi level, with no level found in the gap. No positive state was found to be stable in the gap. No negative state was found to be stable in the gap.", "Counting from the valence-band top, the study from r²SCAN+rVV10's energies, in HSE06's gap of 0.40 eV on r²SCAN's structure, has no level in the gap.", "At a charge of 0, it has 3 P at 2.33 to 2.36 Å, where P had 3 P at 2.22 Å.", "The defect's own relaxation in HSE06 gained 0.00 eV at 0.", "The remaining notes are on the crystal's structure and ground state.", "The ground state's bands, in r²SCAN+rVV10, touch or overlap only slightly, and that functional can close a real gap."]}, "run_times": {"this_property": ["Our DFT code, r²SCAN single point, 2 runs (4 atoms): 2 s (144 k-points) and 6 s (2,646 k-points) on 4 vCPUs (AMD EPYC).", "Our DFT code, r²SCAN single point with band energies, 3 runs (4 atoms): from 3 s (576 k-points, bands at 4 k-points) to 6 s (576 k-points, bands at 429 k-points) on 4 vCPUs (AMD EPYC), summing to 12 s.", "Our DFT code, r²SCAN single point with band energies (4 atoms, 576 k-points, bands at 1,475 k-points): 5 s on 16 vCPUs (AMD EPYC).", "Our DFT code, HSE06 single point with band energies, 2 runs (4 atoms, 300 k-points): 18 s (bands at 2 k-points) and 21 s (bands at 4 k-points) on 16 vCPUs (AMD EPYC).", "Our DFT code, r²SCAN DFPT permittivity and Born charges with their ground state, stopped by an error (4 atoms, 135 k-points): 3 s on 16 vCPUs (AMD EPYC).", "Our DFT code, HSE06 DFPT permittivity and Born charges with their ground state (4 atoms, 135 k-points): 2.9 min on 16 vCPUs (AMD EPYC).", "Our DFT code, r²SCAN DFPT Γ-point phonons with their ground state (4 atoms, 135 k-points): 45 s on 4 vCPUs (AMD EPYC).", "pydefect, finite-size charge corrections, 11 runs: 2 s each on 4 vCPUs (AMD EPYC), summing to 22 s.", "Our DFT code, HSE06 single point of the perfect supercell for the step to the valence-band top (48 atoms, 1 k-point): 11 s on 16 vCPUs (Intel Xeon).", "Our DFT code, HSE06 single point with band edges, on the relaxed atoms, for the step to the valence-band top (4 atoms, 240 k-points): 60 s on 16 vCPUs (Intel Xeon).", "Our DFT code, HSE06 single point with band edges for the step to the valence-band top (4 atoms, 240 k-points): 45 s on 16 vCPUs (Intel Xeon).", "Its runs, timed or not, include those on the perfect crystal, and the semilocal search for the defect's structures."]}}